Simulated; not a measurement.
{"formula": "CoPd2Pt", "space_group": "P4mm", "property": "plasma frequency and Fermi velocity", "method": {"name": "r²SCAN", "program": "The DFT code and BoltzTraP2 26.3.1", "known_error": "In our tests on 28 metals, its plasma frequencies missed the measured ones by 13% in the median and were mostly too high, most of all in the magnets Fe and FeSn, at 1.7 and 2.6 times the measured."}, "notes": ["BoltzTraP2 interpolated the bands from 315 irreducible k-points. The sums over the Fermi surface are at 300 K, without spin–orbit coupling. The plasma frequency is Drude's, unscreened. All electrons are taken to have one mean free path λ, which isn't calculated. Correlations that make electrons heavier are left out.", "These are the figures of the magnetic order that is given, and can change much with that order.", "The remaining notes are on the crystal's structure and ground state.", "r²SCAN puts the magnetic metals Cr, Fe and Co too low in energy beside many of their compounds, so one that has been made can seem unstable, most of all where that element is among its competing phases.", "r²SCAN can give a metal moments that are too large, or that the real one lacks, and can choose the wrong order."], "structure": {"cell": {"a": 2.713, "c": 7.678}, "sites": [["Co", "1a", 0, 0, 0], ["Pd", "1a", 0, 0, 0.4997], ["Pd", "1b", 0.5, 0.5, 0.2325], ["Pt", "1b", 0.5, 0.5, 0.7695]], "relaxed_in": "r²SCAN", "starting_structure": "a calculated one from the Alexandria database"}, "values": {"plasma_frequency_eV": 6.67, "rms_fermi_velocity_1e5_m_per_s": 5.27, "resistivity_times_mean_free_path_1e-16_ohm_m2": 6.73, "lowest_plasma_frequency_eV": 5.32, "highest_plasma_frequency_eV": 7.25, "resistivity_times_mean_free_path_along_best_axis_1e-16_ohm_m2": 5.57, "resistivity_times_mean_free_path_along_worst_axis_1e-16_ohm_m2": 11.5, "spin_polarisation_of_current_percent": 17}, "ground_state": {"method": "r²SCAN", "program": "dft", "energy_above_hull_meV_per_atom": 5, "magnetic_order": "ferromagnetic"}, "notes_on_the_results": {"notes": ["The plasma frequency is 7.25 eV in the ab plane and 5.32 along c, with a root mean square of 6.67.", "The resistivity times λ is 5.57 × 10⁻¹⁶ Ω m² in the ab plane and 11.5 along c, with a harmonic mean of 6.73.", "The mean plasma frequency is 5.10 eV for the majority spin and 4.30 eV for the minority spin, which add in squares. In these sums the two spins have 0.17 and 0.70 states per eV and atom, with root-mean-square velocities of 9.12 and 3.79 × 10⁵ m/s. With one relaxation time, the current's spin polarisation is 17%, in favour of the majority spin."]}, "run_times": {"this_property": ["r²SCAN single point with band energies (4 atoms, 3,468 k-points, bands at 140 k-points, spin-polarised): 62 s on 4 vCPUs (AMD EPYC).", "r²SCAN single point with band energies, 2 runs (4 atoms, 3,468 k-points, spin-polarised): 23 s (bands at 315 k-points) and 24 s (bands at 320 k-points) on 16 vCPUs (AMD EPYC).", "BoltzTraP2, band interpolation and Boltzmann transport, 2 runs (4 atoms, 16 bands): 35 s (315 irreducible k-points) and 36 s (140 irreducible k-points) on 4 vCPUs (Intel Xeon).", "Together these used 21 vCPU-minutes."]}}